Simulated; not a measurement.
{"formula": "SrMg6In2", "space_group": "P4/mmm", "property": "orbital make-up of the electronic states", "method": {"name": "r²SCAN, with Löwdin's projections of the states", "program": "our DFT code", "known_error": "In our tests on 61 crystals, our DFT code and VASP agreed within 0.05 eV on a centre and 1 point on a share nine times in ten, but another choice of orbitals often changes a share by 10 to 60% of itself, and typically moves a centre by 0.1 eV, or by 0.3 for an early metal's d and 0.7 for a metal's p."}, "notes": ["Our DFT code projects the states on free atoms' orbitals, made orthogonal by Löwdin's method, and our own script averages over energy, so counts and shares are approximate.", "A shell's centre is the mean energy of the middle 80% of its filled states, over all its element's atoms, and its marks are the means around their 10% and 90% points. Its count includes its share of the bonds, so a formally empty shell has one too.", "Energies are from the Fermi level, and states are counted down to −17 eV. A shell may have gaps between its marks, so its centre is a mean and needn't be a level. Weight in a distant band can pull a mark far out, and the centre too.", "Densities of states are of both spins, and are converged to about 5%, except beside narrow peaks and in dips. Those at the Fermi level are averaged over about 0.1 eV, so beside a steep edge they take in its tail.", "The empty d shell of Sr is projected on for the shares, and not for the counts.", "The d shell of Sr is wide enough to take in part of the neighbours' states, so its weight at the Fermi level can be too high.", "These states are calculated without spin–orbit coupling, which would split In 5p."], "caution": "Some of these results are doubtful; see the notes after them.", "values": {"filled_shells": {"In 5s": {"electrons_per_atom": 1.5, "centre_eV": -5.59, "lower_mark_eV": -7.2, "upper_mark_eV": -1.9}, "In 5p": {"electrons_per_atom": 3.4, "centre_eV": -1.88, "lower_mark_eV": -4.7, "upper_mark_eV": -0.4}}, "states_at_the_fermi_level_per_eV_per_atom": 0.38, "mean_states_per_eV_per_atom_in_ranges_from_the_fermi_level": {"−1.5 to 0 eV": 0.47, "−0.3 to 0 eV": 0.44, "0 to 0.3 eV": 0.34, "0 to 1.5 eV": 0.39}, "shares_at_the_fermi_level_percent": {"In 5p": 35, "Sr 4d": 12, "In 5s": 4, "the rest": 49}, "states_at_the_fermi_level_per_eV_per_atom_of_its_element": {"Sr 4d": 0.4, "In 5s": 0.069, "In 5p": 0.6}}, "structure": {"cell": {"a": 4.725, "c": 10.398}, "sites": [["Sr", "1a", 0, 0, 0], ["Mg", "1b", 0, 0, 0.5], ["Mg", "1d", 0.5, 0.5, 0.5], ["Mg", "4i", 0, 0.5, 0.2986], ["In", "2h", 0.5, 0.5, 0.1367]], "relaxed_in": "r²SCAN", "starting_structure": "a calculated one from the Alexandria database"}, "ground_state": {"method": "r²SCAN", "program": "our DFT code", "energy_above_hull_meV_per_atom": 14, "magnetic_order": "none"}, "notes_on_the_results": {"notes": ["Within 1.5 eV of the Fermi level the density of states, per eV and atom and averaged over about 0.1 eV, is highest (0.56) at +1.35 eV. Within 1.5 eV of the Fermi level it is lowest (0.28) at +0.50 eV.", "The rest of the states lies in shells that aren't named, such as most elements' outer s, or in no orbital, as between the atoms. At the Fermi level it is so large that the named shells are a poor description. Most metals' empty p shells aren't projected on, so their neighbours' counts and shares take in part of that weight."]}, "run_times": {"this_property": ["Our DFT code, r²SCAN single point with density of states, 2 runs (9 atoms, 256 k-points, 1,372-point k-mesh for the density of states): 10 to 15 s each on 16 vCPUs (AMD EPYC).", "Of these, the runs added for the analysis of the shells (methods run: r²SCAN) used 4.0 vCPU-minutes.", "Of these, the runs added for the analysis of the Fermi level (methods run: r²SCAN) used 2.7 vCPU-minutes.", "A calculation may also rest on runs that weren't added for it."]}}